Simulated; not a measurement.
{"formula": "Sc3HfIr4", "space_group": "I4/mmm", "property": "relaxed structure and formation energy", "method": {"name": "r²SCAN", "program": "our DFT code", "known_error": "On alloys and other crystals with few anions or none in our tests, it missed measured formation enthalpies by 0.05 eV per atom and volumes by 1.5% on average. Its competing phases and elements may have used any of our builds. Put on one zero, their energies agreed within 0.13 meV per atom in nine of ten, but about one magnetic run in fifty ended in another state."}, "notes": ["A learned potential took the relaxation's first steps, and DFT finished it. No distortion of lower symmetry was looked for, except any that an order of spins or orbitals brings, so the crystal may be unstable against one.", "The values with spin–orbit coupling rest on a further run, with no atom moved. All the others leave it out. In our tests on six compounds, our DFT code and VASP differed by 0.01 eV per atom on average in the coupling's effect on the formation energy.", "The hull is built from a list of measured and predicted phases of these elements, in the same method. Most of those were relaxed by a learned potential and then loosely by DFT, which in a few left the potential's cell as it was.", "In our tests the cohesive energies of 22 transition metals missed by 0.4 eV per atom on average, and a compound carries its elements' errors in proportion.", "The states at the Fermi level are averaged over about 0.1 eV.", "A label such as Sc1 counts that element's sites, in the structure's order.", "The formation energy is relative to hcp Sc (ferromagnetic in r²SCAN, unlike the real metal; the moments lower that metal by about 40 meV per Sc atom), hcp Hf and fcc Ir.", "Our list of phases has no other structure of this formula, so none was compared."], "caution": "Some of these results are doubtful; see the notes after them.", "values": {"formation_energy_eV_per_atom": -1.092, "energy_above_hull_meV_per_atom": 12, "cohesive_energy_eV_per_atom": 6.96, "band_gap_eV": 0.0, "states_at_fermi_level_per_eV_per_atom": 0.5, "unenhanced_sommerfeld_coefficient_mJ_per_K2_per_mol_of_atoms": 1.19, "density_g_per_cm3": 13.33, "volume_Å3_per_atom": 16.85, "magnetic_order": "none", "formation_energy_with_spin_orbit_eV_per_atom": -1.077, "band_gap_with_spin_orbit_eV": 0.0, "states_at_fermi_level_with_spin_orbit_per_eV_per_atom": 0.54, "dimensions_of_bonding": 3, "is_polar": false, "nearest_neighbours_Å": {"Hf–Ir": 2.79, "Sc–Ir": 2.79}, "neighbours": {"Sc1": "8 Ir at 2.79 Å, 2 Sc at 3.13 Å and 4 Hf at 3.27 Å", "Sc2": "8 Ir (4 at 2.79 and 4 at 2.82 Å), 5 Sc (1 at 3.13 and 4 at 3.27 Å) and 1 Hf at 3.17 Å", "Hf": "8 Ir at 2.79 Å and 6 Sc (2 at 3.17 and 4 at 3.27 Å)", "Ir": "6 Sc (4 at 2.79 and 2 at 2.82 Å), 2 Hf at 2.79 Å and 6 Ir (1 at 3.13, 1 at 3.17 and 4 at 3.27 Å)"}, "lowest_mixture_of_other_formulas": [{"formula": "ScIr", "space_group": "Pm-3m", "share_of_atoms": 0.75, "formation_energy_eV_per_atom": -1.122, "structure_is_from": "the Materials Project"}, {"formula": "HfIr", "space_group": "Cmcm", "share_of_atoms": 0.25, "formation_energy_eV_per_atom": -1.053, "structure_is_by_analogy": true}], "energy_above_that_mixture_meV_per_atom": 12}, "structure": {"cell": {"a": 4.624, "c": 12.605}, "sites": [["Sc", "2a", 0, 0, 0], ["Sc", "4e", 0, 0, 0.2483], ["Hf", "2b", 0, 0, 0.5], ["Ir", "8g", 0, 0.5, 0.1241]], "relaxed_in": "r²SCAN", "before_relaxation": {"source": "a calculated one from the Alexandria database", "space_group": "I4/mmm", "cell": {"a": 4.65, "c": 12.651}, "sites": [["Sc", "2a", 0, 0, 0], ["Sc", "4e", 0, 0, 0.2482], ["Hf", "2b", 0, 0, 0.5], ["Ir", "8g", 0, 0.5, 0.124]]}}, "notes_on_the_results": {"notes": ["In a separate calculation of its elastic constants at 0 K, a strain lowered the structure's energy, so it came out mechanically unstable. These values are for it undistorted.", "The relaxed crystal is itself among the listed phases, one from Alexandria.", "No lower state came from starting with parallel or opposed spins. The first, coarse run had moments, which died in the relaxation."]}, "run_times": {"relaxation_and_ground_state": ["The learned potential PET-MAD, first guess at the structure, which DFT may not use (8 atoms): 14 s on 4 vCPUs (AMD EPYC).", "Our DFT code, r²SCAN single point, 12 runs: from 8 s (8 atoms, 256 k-points, light settings) to 32 s (16 atoms, 128 k-points, spin-polarised, light settings) on 4 vCPUs (AMD EPYC), summing to 3.2 min.", "Our DFT code, r²SCAN relaxation, 3 runs (8 atoms): from 11 s (800 k-points, 4 steps) to 16 s (256 k-points, spin-polarised, 8 steps) on 16 vCPUs (AMD EPYC), summing to 42 s.", "Our DFT code, r²SCAN single point with band energies (8 atoms, 400 k-points, bands at 153 k-points): 23 s on 4 vCPUs (AMD EPYC).", "Our DFT code, r²SCAN single point with density of states (8 atoms, 147 k-points, 1,176-point k-mesh for the density of states): 13 s on 4 vCPUs (AMD EPYC).", "Our DFT code, r²SCAN+SOC single point with density of states (8 atoms, 147 k-points, 1,176-point k-mesh for the density of states): 17 s on 16 vCPUs (AMD EPYC).", "Together these used 32 vCPU-minutes."]}}